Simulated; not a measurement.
{"formula": "K3Y3NpSe8", "space_group": "R-3m", "property": "magnetic ground state among collinear orders", "method": {"name": "r²SCAN+rVV10", "program": "dft", "known_error": "On compounds of Ce, Yb and the actinides in our tests, it told rightly whether a magnet has a net moment or is an antiferromagnet in 29 of 41, and gave moments to 30 of 43 that have no magnetic order."}, "notes": ["The moments are spins alone, and a site's is that within a sphere whose radius is about 0.4 of its atom's shortest bond.", "A label such as Se2 counts that element's sites, in the structure's order.", "The values with spin–orbit coupling rest on a further run, with no atom moved and the spins started along c. All the others leave it out. A small change in an actinide's spin doesn't show that the coupling matters little.", "A partly filled 5f shell has several states in r²SCAN, and a calculation can end in one that is up to 0.1 eV per atom above the lowest, with another gap and another ranking of the magnetic orders.", "The moments on neptunium are the spins alone, without the orbital moment, which opposes the spin and is usually as large or larger. The real moments on neptunium, and their order, may be quite different, or they may vanish.", "r²SCAN puts the filled 5f levels of neptunium too high and the empty ones too low, so the real gap may be much wider than r²SCAN's.", "With spin–orbit coupling a gap in r²SCAN+rVV10 is usually too narrow, so it needn't be nearer the real one than the gap without."], "caution": "Some of these results are doubtful; see the notes after them.", "values": {"magnetic_order": "antiferromagnetic", "kind_of_order_is_decided_in_this_method": true, "net_moment_μB_per_formula_unit": 0.0, "site_moments_μB": {"Np": [3.06, -3.06], "Se2": [0.03, -0.03]}, "with_spin_orbit": {"sizes_of_spin_moments_μB": {"Np": 2.9}}, "without_it_on_the_same_k_points": {"sizes_of_spin_moments_μB": {"Np": 3.06}}, "list_of_orders": [{"order": "the ground state's order (spins opposed in 2/3 of the Np–Np pairs at 8.29 Å and 2/3 at 9.03 Å)", "energy_meV_per_magnetic_atom": -199}, {"order": "spins opposed in 2/3 of the Np–Np pairs at 8.29 Å and 1/3 at 9.03 Å", "energy_meV_per_magnetic_atom": -199}, {"order": "parallel spins", "energy_meV_per_magnetic_atom": 0}, {"order": "spins opposed in none of the Np–Np pairs at 8.29 Å and all at 9.03 Å", "energy_meV_per_magnetic_atom": 0.0}]}, "structure": {"cell": {"a": 8.305, "c": 22.913}, "sites": [["K", "9d", 0.5, 0, 0.5], ["Y", "9e", 0.5, 0, 0], ["Np", "3a", 0, 0, 0], ["Se", "6c", 0, 0, 0.2643], ["Se", "18h", 0.1652, 0.8348, 0.0681]], "relaxed_in": "r²SCAN+rVV10", "starting_structure": "a calculated one from the Alexandria database"}, "ground_state": {"method": "r²SCAN+rVV10", "program": "dft", "energy_above_hull_meV_per_atom": 17}, "notes_on_the_results": {"notes": ["By their coarse meshes of k-points, the list's energies can be several meV off.", "Spins are opposed in 2/3 of the Np–Np pairs at 8.30 Å and in 2/3 at 9.02 Å. The spins form alternating (012) layers, 6.1 Å apart. With its spins parallel, the net moment is 3.00 μB per formula unit, which counts the spin outside the spheres too.", "This is the lowest state found from six collinear starts. The list's distances and energies, per Np, are from rougher runs with fewer k-points, on the structure relaxed from parallel spins. With the two compared states relaxed and with the full k-points, this state lies 1.9 meV per Np below parallel spins. In the list, the states at 0 and 0.0 are metals.", "The starting structure's symmetry leaves electrons in a partly filled degenerate level, which this order's lower symmetry splits. Parallel spins weren't found with the same distortion, so the small difference between the two may hold more than a coupling of the spins.", "Spin–orbit coupling, which the search of orders leaves out, splits an f shell's levels by itself, so the real crystal may gain nothing by distorting.", "The list's differences are far larger than the final runs', so its states probably have other fillings of the orbitals, and those differences aren't couplings of the spins.", "The ground state's band edges weren't searched for again with spin–orbit coupling, so its gap with that may be too wide."]}}